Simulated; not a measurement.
{"formula": "Ta4Nb2C5", "space_group": "C2/m", "property": "orbital make-up of the electronic states", "method": {"name": "r²SCAN, with Löwdin's projections of the states", "program": "our DFT code", "known_error": "In our tests on 61 crystals, our DFT code and VASP agreed within 0.05 eV on a centre and 1 point on a share nine times in ten, but another choice of orbitals often changes a share by 10 to 60% of itself, and typically moves a centre by 0.1 eV, or by 0.3 for an early metal's d and 0.7 for a metal's p."}, "notes": ["Our DFT code projects the states on free atoms' orbitals, made orthogonal by Löwdin's method, and our own script averages over energy, so counts and shares are approximate.", "A shell's centre is the mean energy of the middle 80% of its filled states, over all its element's atoms, and its marks are the means around their 10% and 90% points. Its count includes its share of the bonds, so a formally empty shell has one too.", "Energies are from the Fermi level, and states are counted down to −17 eV. A shell may have gaps between its marks, so its centre is a mean and needn't be a level. Weight in a distant band can pull a mark far out, and the centre too.", "Densities of states are of both spins, and are converged to about 5%, except beside narrow peaks and in dips. Those at the Fermi level are averaged over about 0.1 eV, so beside a steep edge they take in its tail.", "The rest of the states lies in shells that aren't named, such as most elements' outer s, or in no orbital, as between the atoms. Most metals' empty p shells aren't projected on, so their neighbours' counts and shares take in part of that weight.", "These states are calculated without spin–orbit coupling, which would split Ta 5d."], "values": {"filled_shells": {"Ta 5d": {"electrons_per_atom": 3.8, "centre_eV": null, "lower_mark_eV": null, "upper_mark_eV": -1.0}, "Nb 4d": {"electrons_per_atom": 4.0, "centre_eV": -4.35, "lower_mark_eV": null, "upper_mark_eV": -1.0}, "C 2p": {"electrons_per_atom": 3.3, "centre_eV": -5.11, "lower_mark_eV": -7.1, "upper_mark_eV": -3.0}}, "states_at_the_fermi_level_per_eV_per_atom": 0.33, "mean_states_per_eV_per_atom_in_ranges_from_the_fermi_level": {"−1.5 to 0 eV": 0.26, "−0.3 to 0 eV": 0.27, "0 to 0.3 eV": 0.39, "0 to 1.5 eV": 0.45}, "shares_at_the_fermi_level_percent": {"Ta 5d": 50, "Nb 4d": 30, "C 2p": 16, "the rest": 5}, "states_at_the_fermi_level_per_eV_per_atom_of_its_element": {"Ta 5d": 0.45, "Nb 4d": 0.53, "C 2p": 0.12}}, "structure": {"cell": {"a": 5.46, "b": 9.441, "c": 5.452, "beta": 109.44}, "sites": [["Ta", "8j", 0.242, 0.1741, 0.247], ["Nb", "4i", 0.239, 0, 0.7603], ["C", "2a", 0, 0, 0], ["C", "4g", 0, 0.3306, 0], ["C", "4h", 0, 0.1668, 0.5]], "relaxed_in": "r²SCAN", "starting_structure": "a calculated one, made by putting other elements into a structure from the Materials Project or the Crystallography Open Database and relaxing it with the learned potential PET-OMat"}, "ground_state": {"method": "r²SCAN", "program": "our DFT code", "energy_above_hull_meV_per_atom": 5, "magnetic_order": "none"}, "notes_on_the_results": {"notes": ["Part of Ta 5d lies far down, among the s bands, which pull its lower mark down to −10.3 eV, and can pull its centre too, which comes out at −4.46 eV, so neither is given as a value.", "Part of Nb 4d lies far down, among the s bands, which pull its lower mark down to −9.9 eV, so that isn't given as a value.", "Within 1.5 eV of the Fermi level the density of states, per eV and atom and averaged over about 0.1 eV, is highest (0.52) at the upper end of that range. Within 1.5 eV of the Fermi level it is lowest (0.13) at −0.75 eV."]}, "run_times": {"this_property": ["Our DFT code, r²SCAN single point with density of states (11 atoms, 448 k-points, 2,925-point k-mesh for the density of states): 31 s on 16 vCPUs (AMD EPYC)."]}}